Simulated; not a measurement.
{"formula": "C3HAg2N3O3", "space_group": "C2/c", "property": "band gap", "method": {"name": "HSE06, without phonons or spin–orbit coupling, but for the values that name the coupling", "program": "dft", "known_error": "In our tests on 80 compounds of Cu or Ag, HSE06 missed the measured gap by 0.35 eV on average, and was usually too narrow."}, "notes": ["HSE06's band edges were sought on its k-mesh, at points where the ground state's bands lie at or near their edges, and where its own levels pointed to a narrower gap. So a place that symmetry doesn't fix is usually taken from those bands, and is only rough.", "Coordinates of k are in the reciprocal axes of the conventional cell."], "values": {"band_gap_eV": 3.67, "gap_type": "indirect", "valence_top_at": "near k = (0.73, 0, −0.03)", "conduction_bottom_at": "near k = (0, 0.34, 0)", "least_direct_gap_eV": 3.72, "least_direct_gap_at": "zone-boundary point k = (0, 1, 0)", "band_gap_with_spin_orbit_eV": 3.64}, "structure": {"cell": {"a": 12.666, "b": 12.972, "c": 6.404, "beta": 96.44}, "sites": [["Ag", "4a", 0, 0, 0], ["Ag", "4e", 0, 0.1807, 0.25], ["Ag", "8f", 0.0625, 0.4135, 0.5767], ["C", "8f", 0.1609, 0.1602, 0.6597], ["C", "8f", 0.1679, 0.3746, 0.1539], ["C", "8f", 0.2185, 0.0103, 0.2296], ["O", "8f", 0.083, 0.336, 0.0679], ["O", "8f", 0.0973, 0.2245, 0.5727], ["O", "8f", 0.199, 0.1043, 0.2126], ["N", "8f", 0.1423, 0.0581, 0.651], ["N", "8f", 0.1851, 0.4766, 0.1759], ["N", "8f", 0.246, 0.3078, 0.2323], ["H", "8f", 0.2318, 0.2296, 0.2235]], "relaxed_in": "r²SCAN+rVV10", "starting_structure": "a measured one from the Crystallography Open Database"}, "ground_state": {"method": "r²SCAN+rVV10", "program": "dft", "energy_above_hull_meV_per_atom": 67, "band_gap_eV": 2.71, "magnetic_order": "none"}, "notes_on_the_results": {"notes": ["The gap with spin–orbit coupling is HSE06's, less the 0.03 eV that the coupling takes from the gap in r²SCAN on this structure."]}, "run_times": {"this_property": ["HSE06 single point with band energies (48 atoms, 24 k-points, bands at 5 k-points): 41 s on 32 vCPUs (AMD EPYC).", "r²SCAN single point, 2 runs (48 atoms): 10 s (24 k-points) and 20 s (80 k-points) on 16 vCPUs (AMD EPYC).", "r²SCAN single point with band energies, 2 runs (48 atoms, 24 k-points): 18 s (bands at 41 k-points) and 28 s (bands at 66 k-points) on 16 vCPUs (AMD EPYC).", "r²SCAN+SOC single point with band energies (48 atoms, 24 k-points, with a search for the band edges over many further k-points): 47 s on 16 vCPUs (AMD EPYC).", "Together these used 55 vCPU-minutes.", "Of these, the runs added for a study of the band edges with spin–orbit coupling (methods run: r²SCAN, r²SCAN+SOC) used 33 vCPU-minutes.", "A calculation may also rest on runs that weren't added for it."]}}